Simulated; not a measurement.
{"formula": "BaLa3Au4", "space_group": "Pm", "property": "relaxed structure and formation energy", "method": {"name": "r²SCAN", "program": "our DFT code", "known_error": "On alloys and other crystals with few anions or none in our tests, it missed measured formation enthalpies by 0.05 eV per atom and volumes by 1.5% on average. Its competing phases and elements may have used any of our builds. Put on one zero, their energies agreed within 0.13 meV per atom in nine of ten, but about one magnetic run in fifty ended in another state."}, "notes": ["A learned potential took the relaxation's first steps, and DFT finished it. No distortion of lower symmetry was looked for, except any that an order of spins or orbitals brings, so the crystal may be unstable against one.", "The values with spin–orbit coupling rest on a further run, with no atom moved. All the others leave it out. In our tests on six compounds, our DFT code and VASP differed by 0.01 eV per atom on average in the coupling's effect on the formation energy.", "The hull is built from a list of measured and predicted phases of these elements, in the same method. Most of those were relaxed by a learned potential and then loosely by DFT, which in a few left the potential's cell as it was.", "In our tests the cohesive energies of 22 transition metals missed by 0.4 eV per atom on average, and a compound carries its elements' errors in proportion.", "The states at the Fermi level are averaged over about 0.1 eV.", "A label such as La1 counts that element's sites, in the structure's order.", "The formation energy is relative to bcc Ba, double hcp La and fcc Au.", "Our list of phases has no other structure of this formula, so none was compared."], "values": {"formation_energy_eV_per_atom": -0.836, "energy_above_hull_meV_per_atom": 36, "cohesive_energy_eV_per_atom": 4.28, "band_gap_eV": 0.0, "states_at_fermi_level_per_eV_per_atom": 0.91, "unenhanced_sommerfeld_coefficient_mJ_per_K2_per_mol_of_atoms": 2.14, "density_g_per_cm3": 9.68, "volume_Å3_per_atom": 28.78, "magnetic_order": "none", "formation_energy_with_spin_orbit_eV_per_atom": -0.855, "band_gap_with_spin_orbit_eV": 0.0, "states_at_fermi_level_with_spin_orbit_per_eV_per_atom": 0.89, "dimensions_of_bonding": 3, "is_polar": true, "nearest_neighbours_Å": {"Au–Au": 3.07, "La–Au": 3.13, "Ba–Au": 3.21}, "neighbours": {"Ba": "7 Au at 3.21 to 3.46 Å and 8 La at 3.95 to 4.19 Å", "La1": "7 Au at 3.13 to 3.26 Å, 1 Ba at 3.96 Å and 4 La (2 at 3.97 and 2 at 4.04 Å)", "La2": "7 Au at 3.22 to 3.31 Å, 1 La at 3.94 Å and 2 Ba at 3.95 Å", "La3": "7 Au (4 at 3.18, 1 at 3.19 and 2 at 3.30 Å) and 5 La (1 at 3.94, 2 at 3.97 and 2 at 4.04 Å)", "Au1 and Au4": "2 Au at 3.07 Å, 5 La at 3.14 to 3.31 Å and 2 Ba at 3.21 to 3.43 Å", "Au2": "6 La at 3.13 to 3.26 Å, 2 Au at 3.19 Å and 1 Ba at 3.46 Å", "Au3": "5 La at 3.14 to 3.31 Å, 2 Au at 3.19 Å and 2 Ba at 3.34 Å"}, "lowest_mixture_of_other_formulas": [{"formula": "LaAu", "space_group": "Cmcm", "share_of_atoms": 0.75, "formation_energy_eV_per_atom": -0.9, "structure_is_from": "the Materials Project"}, {"formula": "BaAu", "space_group": "Pnma", "share_of_atoms": 0.25, "formation_energy_eV_per_atom": -0.789, "structure_is_from": "the Materials Project"}], "energy_above_that_mixture_meV_per_atom": 36}, "structure": {"cell": {"a": 6.022, "b": 4.936, "c": 7.757, "beta": 93.14}, "sites": [["Ba", "1a", 0, 0, 0], ["La", "1a", 0.2012, 0, 0.4943], ["La", "1b", 0.495, 0.5, 0.1253], ["La", "1b", 0.7025, 0.5, 0.6163], ["Au", "1a", 0.4971, 0, 0.8409], ["Au", "1a", 0.68, 0, 0.3574], ["Au", "1b", 0, 0.5, 0.2896], ["Au", "1b", 0.2116, 0.5, 0.7503]], "relaxed_in": "r²SCAN", "before_relaxation": {"source": "a calculated one from the Open Quantum Materials Database", "space_group": "Pm", "cell": {"a": 6.048, "b": 4.942, "c": 7.697, "beta": 92.5}, "sites": [["Ba", "1a", 0, 0, 0], ["La", "1a", 0.2086, 0, 0.4954], ["La", "1b", 0.497, 0.5, 0.13], ["La", "1b", 0.7083, 0.5, 0.6228], ["Au", "1a", 0.4996, 0, 0.8443], ["Au", "1a", 0.6872, 0, 0.3621], ["Au", "1b", 0.0058, 0.5, 0.2933], ["Au", "1b", 0.2152, 0.5, 0.752]]}}, "notes_on_the_results": {"notes": ["No lower state came from starting with parallel or opposed spins."]}, "run_times": {"relaxation_and_ground_state": ["The learned potential PET-MAD, first guess at the structure, which DFT may not use (8 atoms): 12 s on 4 vCPUs (AMD EPYC).", "Our DFT code, r²SCAN single point, 9 runs (8 atoms): from 19 s (144 k-points, light settings) to 42 s (144 k-points, spin-polarised, light settings) on 4 vCPUs (AMD EPYC), summing to 4.9 min.", "Our DFT code, r²SCAN single point, 3 runs: from 17 s (8 atoms, 392 k-points) to 29 s (16 atoms, 72 k-points, spin-polarised, light settings) on 16 vCPUs (AMD EPYC), summing to 70 s.", "Our DFT code, r²SCAN relaxation (8 atoms, 160 k-points, 5 steps): 18 s on 16 vCPUs (AMD EPYC).", "Our DFT code, r²SCAN single point with band energies (8 atoms, 200 k-points, bands at 274 k-points): 22 s on 16 vCPUs (AMD EPYC).", "Our DFT code, r²SCAN single point with density of states (8 atoms, 80 k-points, 640-point k-mesh for the density of states): 14 s on 16 vCPUs (AMD EPYC).", "Our DFT code, r²SCAN+SOC single point with density of states (8 atoms, 80 k-points, 640-point k-mesh for the density of states): 60 s on 16 vCPUs (AMD EPYC).", "Together these used 70 vCPU-minutes."]}}